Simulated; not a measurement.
{"material": "amorphous SiO₂/largely crystalline HfO₂ with an oxide layer of 50% Gd and 50% La, at 10.9×10¹⁴ cations/cm²", "family": "thinner and thicker dipole layers between amorphous silica and largely crystalline hafnia", "design": {"dopant": "Gd", "codopant": "La", "share": 50, "cations": 12}, "added_cations_1e14_per_cm2": {"Gd": 5.44, "La": 5.44}, "method": "Learned potentials made this structure. NEP89 quenched the two films, and PET-MAD relaxed them, and then, with every mass set to 25 u, melted the middle of the stack at 5000 K, held it at 3200 K for 4.5 ps, cooled it to 1400 K in 9 ps and then to 100 K, and relaxed it. r²SCAN in VASP at 420 eV (PAW, Γ point, dipole correction) then relaxed it for up to 12 steps, towards 0.12 eV/Å. Atoms tagged 0 stayed where the potentials put them, and those tagged 2 moved as one body. A threshold shift is the vacuum step of a blank, which is the same stack with a layer of HfO₂, less this stack's. The learned potential is poor for open 4f shells, so it melted Y in place of Gd, and only the DFT relaxation tells the two apart. There Gd is trivalent, with its 4f electrons held in the core, so their levels are left out of the gap. Our DFT code has no PAW file of Eu, Gd or Yb with 4f in the core, so VASP calculated these cells. The undoped ones are our DFT code's. The blank's layer has as many cations as this one. What HSE06 adds to the blank is taken from a blank with eight. No cell was tested for whether bonds still join the silica to the hafnia.", "check_against_measurements": "At this dose the method failed its check. With La, Al and Y, mean shifts from the blank were 0.37 V off, where predicting no shift gives 0.29, though the three came out in the measured order. From the stack with no layer, which wasn't the check's zero, they were 0.20 V off. The measured values were interpolated or scaled from other doses, and the other elements and quantities are unchecked at this one. Measured with Gd alone, in other stacks: about −0.35 V from a cap of unknown dose, though +0.11 V without the gate's silicon overlayer (Caraveo-Frescas et al., Applied Physics Letters, 2012). Measured with La alone, in other stacks: −55 mV for each 10¹⁴/cm² (Suarez-Segovia et al., IEEE Electron Device Letters), and −0.35 V from a cap of unknown dose (Sato et al., VLSI Symposium 2008).", "limits": "There is no silicon channel, gate metal or fixed charge, and the layer was put at the interface by hand. The potentials have no explicit long-range electrostatics. PET-MAD's energies favour large dipoles more than r²SCAN's do, so it probably exaggerates differences between layers. The slab's free faces can set its gap. The melt's height is fixed by an assumed volume for each oxide, which the added thickness mostly repeats.", "note": "This is one small glass. Its step scatters from glass to glass by 0.6 to 1.2 V, depending on the layer, so only the mean of many is a prediction. A state's shares are of its weight inside VASP's PAW spheres, and another division would give other shares.", "zero_of_the_shifts": "The blank only adds HfO₂ to HfO₂, which should shift nothing, yet its vacuum step lies 0.41 ± 0.05 V from that of the stack with no layer, for an unknown cause. So the zero of these shifts is unsure by about that much, and those from the blank were mostly more negative than the measured ones.", "threshold_shift_of_all_cells_V": {"mean": -0.717, "standard_error": 0.077, "cells": 127, "mean_from_the_stack_with_no_layer": -0.307}, "r2SCAN": {"vacuum_step_hafnia_less_silica_eV": -1.125, "slab_gap_eV": 4.53, "highest_filled_state_shares": {"Si": 0.0, "O": 0.89, "Hf": 0.01, "Gd": 0.02, "La": 0.07}, "lowest_empty_state_shares": {"Si": 0.0, "O": 0.15, "Hf": 0.83, "Gd": 0.01, "La": 0.01}, "threshold_shift_V": -1.436, "largest_force_left_eV_per_angstrom": 0.097, "dopants": {"Gd": {"effective_coordination_number": 5.26, "oxygen_bond_angstrom": 2.296, "share_of_its_oxygens_on_Si": 0.22, "share_of_its_oxygens_on_Hf": 0.67}, "La": {"effective_coordination_number": 5.22, "oxygen_bond_angstrom": 2.411, "share_of_its_oxygens_on_Si": 0.23, "share_of_its_oxygens_on_Hf": 0.64}}, "Si_O_Si_bridges": 43, "oxygens_on_one_Si": 10, "O_O_bonds": 0}, "structure_from_the_learned_potentials": {"cell_angstrom": [10.5, 10.5, 31.0], "elements": "Si O O O O O Si Si Si O O Si O O O O Si O Si O O Si Si O O O Si O O Si O O Si Si O Si O Si O O Si Si Si O O O O O Si O O O O O O O O O Si O O O Si O Si O Si O O O Si O Hf Hf Hf O O O O O O O O O O O O Hf Hf Hf O O Hf Hf Hf O Hf Hf O Hf Hf O O O O O Hf O O O Hf Hf O Hf O O O Hf O Hf O O O O O O O O Hf O O O O O O Hf Hf Hf O Hf O O O O O Gd O O O O La O O O O O La La Gd Gd La O La O O O O Gd Gd O La O Gd O", "tags": "111000101110100101011000000101000111100011001001010100101011011010010101222211222112211111121122212121211122111121112212211112222212212122211122111111111111111111111111111111", "positions_angstrom": [[9.087, 3.849, 12.829], [8.98, 5.354, 9.983], [4.843, 9.935, 10.335], [1.648, 9.165, 5.735], [3.771, 7.743, 5.357], [7.476, 1.032, 5.998], [4.516, 4.338, 15.238], [8.667, 5.42, 8.412], [9.782, 6.264, 11.048], [0.818, 3.958, 16.821], [5.761, 3.846, 11.19], [5.131, 8.196, 6.144], [0.624, 1.022, 12.881], [7.151, 5.95, 8.292], [3.136, 3.356, 7.301], [8.877, 10.339, 12.174], [9.757, 3.975, 6.389], [8.182, 6.054, 15.356], [4.71, 3.02, 7.273], [4.055, 1.809, 11.061], [2.0, 4.463, 9.373], [0.182, 9.459, 6.351], [2.316, 7.725, 6.054], [6.136, 0.165, 8.021], [9.752, 8.157, 6.014], [8.655, 4.036, 7.578], [6.038, 0.501, 6.461], [2.768, 10.09, 12.045], [9.465, 2.635, 5.584], [2.24, 5.707, 10.397], [4.958, 1.707, 6.335], [1.26, 6.576, 5.634], [10.224, 6.617, 6.199], [4.214, 0.265, 11.623], [3.955, 5.866, 15.13], [5.365, 2.505, 10.374], [9.301, 10.19, 18.298], [5.891, 5.716, 7.303], [1.317, 1.88, 8.602], [0.708, 3.971, 7.106], [6.263, 10.428, 9.643], [5.914, 4.538, 12.652], [0.189, 0.71, 8.761], [9.818, 6.382, 7.771], [9.21, 7.758, 11.308], [0.458, 9.828, 7.927], [9.933, 0.17, 5.636], [6.563, 1.386, 10.344], [9.016, 1.282, 6.352], [9.696, 5.306, 12.383], [6.062, 6.858, 6.129], [10.44, 0.58, 10.331], [9.345, 1.273, 7.972], [4.539, 5.926, 8.194], [3.242, 7.004, 9.989], [2.402, 7.455, 7.664], [7.484, 4.131, 13.138], [9.585, 5.311, 5.461], [1.782, 10.403, 13.343], [2.749, 5.228, 11.829], [4.741, 8.423, 7.715], [1.159, 8.992, 13.81], [9.897, 1.024, 11.792], [5.104, 2.772, 8.817], [8.121, 8.982, 11.617], [5.697, 9.625, 5.638], [1.774, 3.389, 8.171], [0.817, 6.481, 10.633], [5.662, 4.224, 6.703], [6.453, 4.47, 20.75], [3.788, 7.325, 8.471], [7.406, 9.391, 10.184], [4.477, 4.485, 25.203], [7.977, 9.738, 25.221], [6.227, 1.821, 24.106], [7.977, 0.706, 23.828], [0.162, 7.666, 16.637], [9.051, 5.348, 18.544], [6.229, 8.443, 25.59], [4.478, 3.232, 23.618], [7.981, 8.487, 23.635], [9.749, 1.992, 21.93], [4.395, 7.025, 20.07], [6.225, 5.632, 25.635], [6.224, 0.387, 25.642], [5.854, 4.454, 16.215], [6.31, 1.997, 21.961], [2.583, 6.031, 20.166], [4.432, 8.447, 21.463], [4.686, 9.27, 17.542], [6.262, 7.726, 22.01], [4.477, 0.705, 23.821], [9.795, 6.092, 20.31], [0.918, 3.317, 21.405], [4.477, 9.739, 25.218], [0.977, 0.706, 23.821], [0.977, 4.487, 25.208], [7.883, 3.246, 21.473], [4.48, 8.485, 23.634], [7.734, 3.883, 15.476], [7.976, 4.485, 25.206], [2.842, 9.754, 21.632], [2.727, 0.389, 25.639], [3.25, 0.215, 17.856], [1.01, 10.12, 19.811], [2.681, 7.279, 21.958], [2.729, 7.075, 24.115], [9.724, 3.193, 25.581], [9.831, 9.762, 21.674], [4.694, 2.126, 19.725], [6.3, 0.914, 19.652], [1.089, 8.769, 21.48], [9.73, 8.446, 25.591], [8.089, 8.548, 21.566], [9.538, 4.512, 21.49], [9.608, 3.485, 14.317], [7.978, 5.961, 23.823], [9.726, 1.824, 24.11], [3.477, 5.2, 18.56], [9.729, 7.076, 24.116], [2.729, 5.634, 25.636], [7.648, 10.215, 20.59], [4.92, 9.829, 19.966], [9.776, 7.274, 22.019], [2.644, 4.597, 21.496], [2.728, 3.194, 25.573], [0.973, 3.233, 23.624], [9.728, 0.388, 25.643], [2.727, 1.822, 24.104], [7.977, 3.233, 23.621], [5.063, 3.699, 13.792], [9.727, 5.634, 25.636], [0.979, 5.958, 23.822], [2.53, 2.068, 21.8], [0.978, 8.484, 23.634], [10.092, 3.63, 18.255], [0.977, 9.74, 25.217], [6.228, 7.076, 24.114], [6.226, 3.191, 25.575], [9.632, 0.586, 20.136], [8.098, 2.151, 19.747], [0.429, 2.243, 19.606], [4.479, 5.958, 23.817], [2.727, 8.446, 25.588], [0.848, 4.766, 19.703], [9.988, 7.517, 14.579], [2.558, 0.776, 14.473], [5.046, 9.607, 15.631], [9.335, 2.571, 11.838], [3.062, 8.097, 17.324], [2.976, 6.949, 13.185], [6.086, 7.631, 17.475], [5.124, 0.289, 12.93], [7.282, 8.428, 12.842], [0.078, 1.029, 16.146], [3.42, 3.218, 15.615], [1.182, 9.786, 17.312], [5.717, 5.624, 18.66], [8.32, 0.669, 16.428], [4.846, 1.176, 14.823], [8.493, 7.84, 17.628], [8.221, 7.379, 19.945], [6.387, 7.668, 14.734], [5.588, 6.076, 12.863], [8.328, 9.025, 15.621], [1.281, 6.291, 14.451], [0.949, 7.334, 19.94], [4.547, 3.423, 21.44], [2.97, 0.718, 20.009], [6.967, 2.007, 15.187], [2.041, 6.073, 16.685], [6.419, 0.277, 17.807], [1.141, 2.527, 15.131], [8.603, 3.033, 17.021]]}, "structure_after_r2SCAN": {"cell_angstrom": [10.5, 10.5, 31.0], "elements": "Si O O O O O Si Si Si O O Si O O O O Si O Si O O Si Si O O O Si O O Si O O Si Si O Si O Si O O Si Si Si O O O O O Si O O O O O O O O O Si O O O Si O Si O Si O O O Si O Hf Hf Hf O O O O O O O O O O O O Hf Hf Hf O O Hf Hf Hf O Hf Hf O Hf Hf O O O O O Hf O O O Hf Hf O Hf O O O Hf O Hf O O O O O O O O Hf O O O O O O Hf Hf Hf O Hf O O O O O Gd O O O O La O O O O O La La Gd Gd La O La O O O O Gd Gd O La O Gd O", "tags": "111000101110100101011000000101000111100011001001010100101011011010010101222211222112211111121122212121211122111121112212211112222212212122211122111111111111111111111111111111", "positions_angstrom": [[9.169, 3.731, 12.783], [8.99, 5.337, 9.982], [4.92, 9.845, 10.327], [1.648, 9.165, 5.735], [3.771, 7.743, 5.357], [7.476, 1.032, 5.998], [4.637, 4.062, 15.227], [8.667, 5.42, 8.412], [9.805, 6.218, 11.06], [0.956, 3.644, 16.743], [5.795, 3.771, 11.149], [5.131, 8.196, 6.144], [0.668, 0.797, 12.868], [7.151, 5.95, 8.292], [3.136, 3.356, 7.301], [8.859, 10.271, 12.16], [9.757, 3.975, 6.389], [8.281, 5.763, 15.289], [4.71, 3.02, 7.273], [4.076, 1.708, 11.014], [1.979, 4.474, 9.351], [0.182, 9.459, 6.351], [2.316, 7.725, 6.054], [6.136, 0.165, 8.021], [9.752, 8.157, 6.014], [8.655, 4.036, 7.578], [6.038, 0.501, 6.461], [2.809, 9.965, 11.959], [9.465, 2.635, 5.584], [2.266, 5.698, 10.38], [4.958, 1.707, 6.335], [1.26, 6.576, 5.634], [10.224, 6.617, 6.199], [4.253, 0.172, 11.6], [4.079, 5.591, 15.179], [5.38, 2.434, 10.353], [9.416, 9.84, 18.113], [5.891, 5.716, 7.303], [1.317, 1.88, 8.602], [0.708, 3.971, 7.106], [6.314, 10.375, 9.623], [5.994, 4.387, 12.627], [0.189, 0.71, 8.761], [9.818, 6.382, 7.771], [9.207, 7.683, 11.403], [0.458, 9.828, 7.927], [9.933, 0.17, 5.636], [6.596, 1.335, 10.321], [9.016, 1.282, 6.352], [9.748, 5.228, 12.384], [6.062, 6.858, 6.129], [10.473, 0.479, 10.316], [9.345, 1.273, 7.972], [4.539, 5.926, 8.194], [3.243, 7.008, 9.983], [2.402, 7.455, 7.664], [7.566, 3.973, 13.057], [9.585, 5.311, 5.461], [1.837, 10.156, 13.275], [2.839, 5.148, 11.756], [4.741, 8.423, 7.715], [1.262, 8.711, 13.706], [9.942, 0.899, 11.78], [5.104, 2.772, 8.817], [8.089, 8.926, 11.583], [5.697, 9.625, 5.638], [1.774, 3.389, 8.171], [0.837, 6.447, 10.66], [5.662, 4.224, 6.703], [6.66, 4.107, 20.552], [3.788, 7.325, 8.471], [7.5, 9.348, 10.09], [4.603, 4.134, 25.0], [8.103, 9.387, 25.019], [6.352, 1.47, 23.904], [8.103, 0.355, 23.626], [0.301, 7.359, 16.504], [9.229, 5.008, 18.379], [6.354, 8.092, 25.388], [4.604, 2.881, 23.416], [8.106, 8.136, 23.433], [9.869, 1.616, 21.745], [4.51, 6.663, 19.94], [6.35, 5.282, 25.433], [6.349, 0.036, 25.44], [5.976, 4.145, 16.202], [6.454, 1.637, 21.767], [2.699, 5.661, 20.049], [4.551, 8.108, 21.277], [4.787, 8.909, 17.451], [6.381, 7.392, 21.819], [4.603, 0.354, 23.618], [9.922, 5.717, 20.154], [1.049, 2.95, 21.244], [4.602, 9.388, 25.015], [1.102, 0.355, 23.619], [1.102, 4.136, 25.006], [8.04, 2.851, 21.29], [4.605, 8.134, 23.432], [7.837, 3.61, 15.415], [8.101, 4.134, 25.004], [2.96, 9.398, 21.411], [2.852, 0.038, 25.436], [3.399, -0.07, 17.578], [1.116, 9.721, 19.603], [2.805, 6.944, 21.782], [2.854, 6.724, 23.913], [9.849, 2.842, 25.379], [9.951, 9.384, 21.47], [4.86, 1.755, 19.542], [6.443, 0.553, 19.458], [1.213, 8.408, 21.279], [9.856, 8.094, 25.389], [8.21, 8.181, 21.378], [9.669, 4.128, 21.314], [9.695, 3.319, 14.252], [8.103, 5.61, 23.62], [9.852, 1.473, 23.908], [3.626, 4.787, 18.502], [9.854, 6.725, 23.914], [2.854, 5.283, 25.434], [7.77, 9.823, 20.374], [5.036, 9.462, 19.728], [9.89, 6.912, 21.834], [2.736, 4.254, 21.388], [2.854, 2.843, 25.371], [1.098, 2.882, 23.422], [9.854, 0.038, 25.44], [2.853, 1.471, 23.902], [8.102, 2.882, 23.419], [5.166, 3.531, 13.749], [9.852, 5.283, 25.434], [1.104, 5.607, 23.62], [2.656, 1.719, 21.623], [1.103, 8.133, 23.432], [10.219, 3.26, 18.134], [1.103, 9.389, 25.015], [6.353, 6.725, 23.912], [6.351, 2.84, 25.373], [9.765, 0.201, 19.948], [8.246, 1.764, 19.559], [0.583, 1.855, 19.453], [4.604, 5.607, 23.615], [2.853, 8.095, 25.386], [0.978, 4.386, 19.575], [10.112, 7.135, 14.432], [2.598, 0.447, 14.472], [5.091, 9.186, 15.505], [9.466, 2.476, 11.78], [3.169, 7.763, 17.32], [3.164, 6.743, 13.224], [6.228, 7.35, 17.354], [5.122, 0.233, 12.926], [7.085, 8.406, 12.68], [0.168, 0.809, 16.038], [3.558, 2.912, 15.569], [1.312, 9.502, 17.056], [5.866, 5.326, 18.527], [8.435, 0.36, 16.242], [4.903, 0.864, 14.943], [8.647, 7.521, 17.495], [8.34, 6.989, 19.784], [6.525, 7.444, 14.654], [5.656, 5.922, 12.856], [8.482, 8.703, 15.434], [1.448, 5.958, 14.397], [1.072, 6.942, 19.782], [4.699, 3.122, 21.224], [3.063, 0.404, 19.788], [7.071, 1.773, 15.07], [2.125, 5.755, 16.65], [6.492, -0.012, 17.591], [1.258, 2.299, 15.0], [8.716, 2.74, 16.912]]}, "run_times": ["melt and quench of 2 cells with the learned potential PET-MAD, 64 runs (174 atoms): 2,532 to 4,941 s each on 4 vCPUs (AMD EPYC, Intel Xeon).", "r²SCAN relaxation in VASP, 127 runs (174 atoms): 2,236 to 8,205 s each on 16 vCPUs (AMD EPYC, Intel Xeon).", "HSE06 single point in VASP, 4 runs (174 atoms): 1,864 to 2,504 s each on 16 vCPUs (AMD EPYC, Intel Xeon)."]}